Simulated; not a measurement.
{"series": "Reduction of Cr(VI) with 2 × fluoride, at a net charge of q, to Cr(III), with a proton for each electron", "what_changes": "the net charge q, by protons", "about": "These values are gathered from the members' own records, and the series may have further members that aren't given here. A pair of members is compared in the methods that have both. The methods disagree on it if two put it in opposite orders, each by more than any stated margin, and it's otherwise too close to tell if one is within that margin. Signs are counted likewise. A percentage is null where the mean size is within the margin. Agreement between methods doesn't show that they're right.", "quantities": [{"quantity": "standard potential against the hydrogen electrode, in V, with 12 outer waters", "methods_and_checks": ["Single points in def2-TZVPD and SMD water, with any CCSD(T) in a local approximation (DLPNO) and near its basis limit, on B3LYP-D4's structures and vibrations of the lowest forms that a learned potential proposed, at 25 °C. Any CCSD(T) has ωB97M-V's outer waters. All methods share their arrangements, which scatter by about 6 kJ/mol a solute, so small differences between members may be chance. Against 76 potentials that were measured, or follow from measured constants, ωB97M-V's values with 12 outer waters were 0.20 V off on average (34% of their mean size), with a mean error of +0.12. The other methods' average misses were: PBE0-D3(BJ) 0.19, r²SCAN-D4 0.31, CCSD(T) 0.08 (on 12). Between like-charged cases that differ only in the ion or the ligand, the 104 changes were off by 35% of their measured mean size, and 96% of the 83 of 0.2 V or more had the right sign. Within one oxidation state, the 46 changes were off by 14% of their measured mean size, and 100% of the 35 of 0.2 V or more had the right sign. The check of ωB97M-V, whose marks were 0.3 V, 50% and 85%, was passed."], "members": [{"member": "q = 0", "note": "[CrO₂F₂(H₂O)] + H₂O + 3 H⁺ + 3 e⁻ ⇌ [CrF₂(OH)(H₂O)₃].", "ωB97M-V": 2.05, "PBE0-D3(BJ)": 1.89, "r²SCAN-D4": 1.34}, {"member": "q = −1", "note": "[CrO₂F₂(OH)]⁻ + H₂O + 3 H⁺ + 3 e⁻ ⇌ [CrF₂(OH)₂(H₂O)₂]⁻.", "ωB97M-V": 1.88, "PBE0-D3(BJ)": 1.7, "r²SCAN-D4": 1.16}, {"member": "q = −2", "note": "[CrO₃F₂]²⁻ + H₂O + 3 H⁺ + 3 e⁻ ⇌ [CrF₂(OH)₃(H₂O)]²⁻.", "ωB97M-V": 1.7, "PBE0-D3(BJ)": 1.53, "r²SCAN-D4": 1.0}], "agreement": {"margin": 0.05, "all methods": {"on_each_member's_sign": {"agree": 3, "disagree": 0}, "on_each_pair's_order": {"agree": 3, "disagree": 0}}, "PBE0-D3(BJ) against ωB97M-V": {"on_each_member's_sign": {"agree": 3, "disagree": 0}, "on_each_pair's_order": {"agree": 3, "disagree": 0}, "mean_difference": -0.17, "mean_absolute_difference_as_percent_of_the_mean_size": 9.1, "mean_absolute_difference_in_changes_between_members_as_percent_of_their_mean_size": 5.7}, "r²SCAN-D4 against ωB97M-V": {"on_each_member's_sign": {"agree": 3, "disagree": 0}, "on_each_pair's_order": {"agree": 3, "disagree": 0}, "mean_difference": -0.71, "mean_absolute_difference_as_percent_of_the_mean_size": 37.8, "mean_absolute_difference_in_changes_between_members_as_percent_of_their_mean_size": 5.7}}}, {"quantity": "standard potential against the hydrogen electrode, in V, with no outer waters", "methods_and_checks": ["Single points in def2-TZVPD and SMD water, with any CCSD(T) in a local approximation (DLPNO) and near its basis limit, on B3LYP-D4's structures and vibrations of the lowest forms that a learned potential proposed, at 25 °C. Each species' form was chosen by ωB97M-V, allowing for outer waters, and so needn't be its lowest without them, or in another method. Against 76 potentials that were measured, or follow from measured constants, ωB97M-V's values with no outer waters were 0.47 V off on average (83% of their mean size), with a mean error of +0.43. The other methods' average misses were: PBE0-D3(BJ) 0.36, r²SCAN-D4 0.27, LC-ωPBE-D3(BJ) 0.44, CCSD(T) 0.29 (on 12). Between like-charged cases that differ only in the ion or the ligand, the 104 changes were off by 29% of their measured mean size, and 99% of the 83 of 0.2 V or more had the right sign. Within one oxidation state, the 46 changes were off by 18% of their measured mean size, and 100% of the 35 of 0.2 V or more had the right sign. The check of ωB97M-V, whose marks were 0.3 V, 50% and 85%, was missed."], "members": [{"member": "q = 0", "note": "[CrO₂F₂] + 2 H₂O + 3 H⁺ + 3 e⁻ ⇌ [CrF₂(OH)(H₂O)₃].", "ωB97M-V": 1.72, "PBE0-D3(BJ)": 1.55, "r²SCAN-D4": 1.03, "LC-ωPBE-D3(BJ)": 1.6}, {"member": "q = −1", "note": "[CrO₂F₂(OH)]⁻ + H₂O + 3 H⁺ + 3 e⁻ ⇌ [CrF₂(OH)₂(H₂O)₂]⁻.", "ωB97M-V": 1.6, "PBE0-D3(BJ)": 1.43, "r²SCAN-D4": 0.88, "LC-ωPBE-D3(BJ)": 1.51}, {"member": "q = −2", "note": "[CrO₃F₂]²⁻ + H₂O + 3 H⁺ + 3 e⁻ ⇌ [CrF₂(OH)₃(H₂O)]²⁻.", "ωB97M-V": 1.43, "PBE0-D3(BJ)": 1.25, "r²SCAN-D4": 0.7, "LC-ωPBE-D3(BJ)": 1.34}], "agreement": {"margin": 0.05, "all methods": {"on_each_member's_sign": {"agree": 3, "disagree": 0}, "on_each_pair's_order": {"agree": 3, "disagree": 0}}, "PBE0-D3(BJ) against ωB97M-V": {"on_each_member's_sign": {"agree": 3, "disagree": 0}, "on_each_pair's_order": {"agree": 3, "disagree": 0}, "mean_difference": -0.173, "mean_absolute_difference_as_percent_of_the_mean_size": 10.9, "mean_absolute_difference_in_changes_between_members_as_percent_of_their_mean_size": 3.4}, "r²SCAN-D4 against ωB97M-V": {"on_each_member's_sign": {"agree": 3, "disagree": 0}, "on_each_pair's_order": {"agree": 3, "disagree": 0}, "mean_difference": -0.713, "mean_absolute_difference_as_percent_of_the_mean_size": 45.1, "mean_absolute_difference_in_changes_between_members_as_percent_of_their_mean_size": 13.8}, "LC-ωPBE-D3(BJ) against ωB97M-V": {"on_each_member's_sign": {"agree": 3, "disagree": 0}, "on_each_pair's_order": {"agree": 3, "disagree": 0}, "mean_difference": -0.1, "mean_absolute_difference_as_percent_of_the_mean_size": 6.3, "mean_absolute_difference_in_changes_between_members_as_percent_of_their_mean_size": 10.3}}}]}